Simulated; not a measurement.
{"formula": "BaAl4S7", "space_group": "Pmn2_1", "property": "point defect", "of": {"defect": "N on S's site", "site": ["S", "4b", 0.2511, 0.1672, 0.0286]}, "method": {"name": "r²SCAN supercell at one k-point, searched from several starting structures in PBEsol, corrected for its size, and set against HSE06's band edges", "program": "VASP 6.6.1, with our DFT code for the band edges and the permittivity, and pydefect 0.10.1 for the correction", "known_error": "Twenty-four acceptors' levels were 0.26 eV from measured ones on average, and mostly too deep, and localised holes were up to 0.8 eV too deep; formation energies were 0.5 eV off for Schottky and Frenkel pairs, nearly all in halides, and a like calculation of neutral oxygen vacancies was 0.8 eV off."}, "notes": ["The remaining notes are on the crystal's structure and ground state.", "The gap in r²SCAN is typically 20 to 30% too narrow, by our tests."], "caution": "Some of these results are doubtful; see the notes after them.", "values": {"host_band_gap_eV": 4.15, "stable_charges": [0, -1], "further_charges_may_be_stable": true, "transition_levels": [{"charges": "0/-1", "above_valence_band_eV": 0.97, "below_conduction_band_eV": 3.18, "kind": "hole localised at the defect"}], "formation_energy_with_fermi_level_at_valence_band_top_eV": {"+1": 2.49, "0": 1.94, "-1": 2.91}, "formation_energy_with_fermi_level_in_mid_gap_eV": 0.84, "growth_for_these_energies": {"favours_the_defect": "most", "chemical_potentials_from_elements_at_0_K_eV": {"N": -1.03, "S": -0.59}, "in_equilibrium_with": ["N₂ gas at 1000 K and 1 bar", "solid BaAl₂S₄ (structure by analogy)", "solid AlN from the Materials Project"]}, "unpaired_electrons": {"0": 1, "-1": 0}, "capture_of_a_carrier": {"charge_before": 0, "captures": "electron", "zero_phonon_line_eV": 3.18, "relaxation_energy_eV": 0.79, "mean_phonon_energy_meV": 51, "huang_rhys_factor": 15.6, "classical_barrier_to_nonradiative_capture_eV": 1.8, "emission_peak_if_radiative_eV": 2.39, "emission_width_at_300_K_eV": 0.54}}, "structure": {"cell": {"a": 14.908, "b": 6.253, "c": 5.924}, "sites": [["Ba", "2a", 0, 0.1566, 0], ["Al", "4b", 0.1194, 0.6711, 0.4009], ["Al", "4b", 0.2479, 0.1848, 0.4179], ["S", "2a", 0, 0.856, 0.5152], ["S", "4b", 0.1168, 0.3283, 0.5058], ["S", "4b", 0.1193, 0.6939, 0.0232], ["S", "4b", 0.2511, 0.1672, 0.0286]], "relaxed_in": "r²SCAN", "starting_structure": "a measured one from the Crystallography Open Database"}, "ground_state": {"method": "r²SCAN", "program": "our DFT code", "energy_above_hull_meV_per_atom": 0, "magnetic_order": "none"}, "notes_on_the_results": {"notes": ["Charges from +3 to −1 were calculated, in a supercell of 96 atoms whose images lie 12.5 Å apart. There, at one mean-value k-point, away from Γ, VASP relaxed 20 defect structures with PBEsol, and then, with r²SCAN, the best at each charge that the defect held. A relaxation stops, often at its first step in the second functional, once it is predicted to gain under 4 meV more in the first or 8 meV in the second, and that gain is counted. One that runs out of steps may have up to 50 meV left. The size correction (after Kumagai and Oba) uses a static permittivity of 11.4 to 14.5 by axis. Of three sites it is on the one that is lowest at a charge of −1, by 1.18 and 1.27 eV in PBEsol. Its other charges were started only there, and on another site its levels may differ. Of the four sites that S has, only three were calculated.", "Aligned by the mean electrostatic potential, HSE06's valence-band top lies 0.46 eV below r²SCAN's, and its conduction-band bottom 0.11 eV above r²SCAN's, whose gap is 3.58 eV with the supercell's settings. Unless it is said below, a deep level stays put while those edges move, so its depth changes by that edge's shift.", "At the level (0/−1) the hole is localised on a single N (one with 3 Al neighbours). Its energy is taken from the orbital that it empties, in the distorted cell with that orbital filled, since r²SCAN would spread it out, and moves with the valence-band top from r²SCAN to HSE06. It isn't known whether the defect can turn positive, since no starting structure put a second hole into the first one's distortion.", "At a charge of −1, it has 3 Al at 1.82 Å, where S had 3 Al at 2.30 Å, and lies 0.5 Å off the site. At a charge of 0 the defect has the localised hole. 76% of its orbital is on one N. The N's 3 bonds to Al, of 1.82 Å, lengthen by 0.08 Å.", "At a charge of +1 it or the atoms near it can rearrange, but the best such structure that was found misses being stable by 0.55 eV where it comes nearest: it has 1 S at 1.86 Å and 3 Al at 1.93 to 2.01 Å, where S had 3 Al at 2.30 Å, and lies 0.6 Å off the site, and one S atom has moved 1.8 Å towards the defect's site.", "At a charge of 0 the defect can capture an electron from the conduction-band bottom, which frees 3.18 eV. The atoms then move, by 4.6 amu^½ Å in mass-weighted distance, and give 0.79 eV to phonons, so the emission peaks at 2.39 eV. Of that relaxation, 0.22 eV is the correction for the cell's size, mostly for the ions' polarisation beyond it. The motion and its forces are only those within the cell. By the forces that set off that motion, the phonons' mean energy is 51 meV, and so the Huang–Rhys factor is 16. That makes the band 0.47 eV wide at half its height in the cold, and 0.54 eV at 300 K. The two states' parabolas cross 1.8 eV up, which is the classical barrier to capture without light. Any error in HSE06's gap passes into these energies. Stiff modes rule the phonons' mean energy, so the Huang–Rhys factor is a lower bound. In our tests in GaN, this method's emission peaks were 0.15 to 0.9 eV too low.", "By this method a hole also traps itself in the perfect crystal, by 0.49 eV, so no more than the rest of its depth binds it to the defect.", "N₂ is taken as no richer than at 1000 K and 1 bar, and all else is at 0 K. With the Fermi level less than 1.24 eV below the conduction-band bottom its energy is below zero, so it would form until it had pushed the Fermi level back.", "Only the nearest neighbours are listed, so longer bonds may be left out. HSE06 often makes so wide a gap too narrow, by a few tenths of an eV or, in the widest, by over 2 eV, so levels may lie further from one edge or both than is given, and one just inside the true gap may be missed. The edges' error also passes into the formation energies of charged states, and of those with a shallow or localised carrier."]}, "run_times": {"this_property": ["Our DFT code, r²SCAN single point (24 atoms, 18 k-points): 18 s on 4 vCPUs (AMD EPYC).", "Our DFT code, HSE06 single point with band energies (24 atoms, 12 k-points, bands at 3 k-points): 92 s on 16 vCPUs (AMD EPYC).", "Our DFT code, r²SCAN single point with band energies (24 atoms, 36 k-points, bands at 4 k-points): 26 s on 4 vCPUs (AMD EPYC).", "Our DFT code, r²SCAN DFPT Γ-point phonons, permittivity and Born charges with their ground state (24 atoms, 18 k-points, further k-points of its own for the field's response): 72 s on 16 vCPUs (AMD EPYC).", "Our DFT code, r²SCAN DFPT Γ-point phonons with their ground state (24 atoms, 72 k-points): 2.1 min on 16 vCPUs (AMD EPYC).", "pydefect, finite-size charge corrections, 30 runs: 2 to 7 s each on 4 vCPUs (AMD EPYC), summing to 1.7 min.", "Its runs, timed or not, include those on the perfect crystal, and any on an element, but not those behind its hull of competing phases."]}}